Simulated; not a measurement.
{"formula": "Sr2PtAu3Zn4", "space_group": "P-4m2", "property": "Bader charges", "method": {"name": "r²SCAN, with Bader's analysis of the density", "program": "our DFT code", "known_error": "In our tests on over 100 crystals, our DFT code's and VASP's mean charges of an element differed by 0.01 e in the median, and by about 0.3 e at most, in perchlorates, where our DFT code's match a calculation with all the electrons."}, "notes": ["Sites are numbered by element in the order of the structure's list, and are given only where an element's atoms differ by 0.05 e or more.", "A Bader charge is not an oxidation state: in a salt it's usually smaller, and in an alloy it also counts how the atoms share the space.", "Our own script averages the atoms' charges, and gives any maximum of the density on a bond between two like atoms of a non-metal or metalloid to those atoms.", "Electrons between the atoms, as in an electride, count as an atom's unless the density has a maximum there.", "The values leave out spin–orbit coupling."], "values": {"mean_charges_e": {"Sr": 1.46, "Pt": -1.04, "Au": -1.03, "Zn": 0.31}, "charges_of_unlike_sites_e": {"Au1": -0.79, "Au2": -1.15, "Zn1": 0.26, "Zn2": 0.27, "Zn3": 0.35}, "mean_basin_volumes_Å3": {"Sr": 18.9, "Pt": 25.7, "Au": 27.7, "Zn": 15.4}}, "structure": {"cell": {"a": 4.532, "c": 10.142}, "sites": [["Sr", "2g", 0, 0.5, 0.2406], ["Pt", "1a", 0, 0, 0], ["Au", "1b", 0.5, 0.5, 0], ["Au", "2g", 0, 0.5, 0.6282], ["Zn", "1c", 0.5, 0.5, 0.5], ["Zn", "1d", 0, 0, 0.5], ["Zn", "2g", 0, 0.5, 0.8811]], "relaxed_in": "r²SCAN", "starting_structure": "a calculated one from the Alexandria database"}, "ground_state": {"method": "r²SCAN", "program": "our DFT code", "energy_above_hull_meV_per_atom": 31, "magnetic_order": "none"}, "run_times": {"this_property": ["Our DFT code, r²SCAN single point with Bader charges (10 atoms, 432 k-points): 36 s on 4 vCPUs (AMD EPYC)."]}}